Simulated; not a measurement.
{"formula": "LaMgGa2", "space_group": "Pnma", "property": "orbital make-up of the electronic states", "method": {"name": "r²SCAN, with Löwdin's projections of the states", "program": "our DFT code", "known_error": "In our tests on 61 crystals, our DFT code and VASP agreed within 0.05 eV on a centre and 1 point on a share nine times in ten, but another choice of orbitals often changes a share by 10 to 60% of itself, and typically moves a centre by 0.1 eV, or by 0.3 for an early metal's d and 0.7 for a metal's p."}, "notes": ["Our DFT code projects the states on free atoms' orbitals, made orthogonal by Löwdin's method, and our own script averages over energy, so counts and shares are approximate.", "A shell's centre is the mean energy of the middle 80% of its filled states, over all its element's atoms, and its marks are the means around their 10% and 90% points. Its count includes its share of the bonds, so a formally empty shell has one too.", "Energies are from the Fermi level, and states are counted down to −12 eV, or −17 for La 5d, Ga 4s and Ga 4p. A shell may have gaps between its marks, so its centre is a mean and needn't be a level. Weight in a distant band can pull a mark far out, and the centre too.", "Densities of states are of both spins, and are converged to about 5%, except beside narrow peaks and in dips. Those at the Fermi level are averaged over about 0.1 eV, so beside a steep edge they take in its tail.", "The rest of the states lies in shells that aren't named, such as most elements' outer s, or in no orbital, as between the atoms. Most metals' empty p shells aren't projected on, so their neighbours' counts and shares take in part of that weight.", "The d shell of La is wide enough to take in part of the neighbours' states, so its weight in the filled states and at the Fermi level can be too high.", "The f shell of La is empty in the free atom, so its count is mixed in from other states, and its weight in the filled states and at the Fermi level depends much on the projection."], "values": {"filled_shells": {"La 5d": {"electrons_per_atom": 2.1, "centre_eV": -1.65, "lower_mark_eV": -6.0, "upper_mark_eV": -0.2}, "La 4f": {"electrons_per_atom": 0.1, "centre_eV": -1.24, "lower_mark_eV": -4.3, "upper_mark_eV": -0.2}, "Ga 4s": {"electrons_per_atom": 1.2, "centre_eV": -6.35, "lower_mark_eV": -8.3, "upper_mark_eV": -2.8}, "Ga 4p": {"electrons_per_atom": 2.5, "centre_eV": -2.04, "lower_mark_eV": -5.8, "upper_mark_eV": -0.5}}, "states_at_the_fermi_level_per_eV_per_atom": 0.42, "mean_states_per_eV_per_atom_in_ranges_from_the_fermi_level": {"−1.5 to 0 eV": 0.68, "−0.3 to 0 eV": 0.49, "0 to 0.3 eV": 0.42, "0 to 1.5 eV": 0.39}, "shares_at_the_fermi_level_percent": {"La 5d": 48, "Ga 4p": 39, "La 4f": 4, "Ga 4s": 2, "the rest": 7}, "states_at_the_fermi_level_per_eV_per_atom_of_its_element": {"La 5d": 0.81, "La 4f": 0.072, "Ga 4s": 0.02, "Ga 4p": 0.33}}, "structure": {"cell": {"a": 14.65, "b": 4.382, "c": 11.681}, "sites": [["La", "4c", 0.0577, 0.25, 0.2397], ["La", "4c", 0.3019, 0.25, 0.4652], ["Mg", "4c", 0.0601, 0.25, 0.5536], ["Mg", "4c", 0.3093, 0.25, 0.165], ["Ga", "4c", 0.0297, 0.25, 0.9645], ["Ga", "4c", 0.1115, 0.25, 0.7802], ["Ga", "4c", 0.2834, 0.25, 0.7533], ["Ga", "4c", 0.3673, 0.25, 0.9392]], "relaxed_in": "r²SCAN", "starting_structure": "a calculated one from the Alexandria database"}, "ground_state": {"method": "r²SCAN", "program": "our DFT code", "energy_above_hull_meV_per_atom": 24, "magnetic_order": "none"}, "notes_on_the_results": {"notes": ["Within 1.5 eV of the Fermi level the density of states, per eV and atom and averaged over about 0.1 eV, is highest (0.91) at −0.85 eV. It stays above half of that from −2.03 to −0.08 eV, which reaches beyond those 1.5 eV. Within 1.5 eV of the Fermi level it is lowest (0.24) at +0.75 eV."]}, "run_times": {"this_property": ["Our DFT code, r²SCAN single point with density of states (32 atoms, 72 k-points, 450-point k-mesh for the density of states): 3.8 min on 16 vCPUs (Intel Xeon)."]}}